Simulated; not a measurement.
{"formula": "Ba2Sr2La2Cu6O13", "space_group": "Fmm2", "property": "a calculation that gave no result", "of": {"calculation": "magnetocrystalline anisotropy", "settings": {"functional": "r2SCAN", "self-consistent": false}}, "method": {"name": "magnetocrystalline anisotropy, for the crystal as relaxed in r²SCAN+U (U = 3 eV on Cu)", "program": "dft"}, "notes": ["The remaining notes are on the crystal's structure and ground state.", "In our tests on ten oxides and oxychlorides of divalent Cu, the gap in r²SCAN with a U missed measured ones by 0.4 eV on average, and was from 1.0 too narrow to 0.4 too wide.", "r²SCAN+U can choose the wrong magnetic order, or give one to a crystal that really has none."], "caution": "The crystal's structure or ground state is in some doubt; see the notes after the results.", "structure": {"cell": {"a": 7.717, "b": 7.907, "c": 23.447}, "sites": [["Ba", "8d", 0.2446, 0, 0], ["Sr", "8d", 0.2474, 0, 0.1903], ["La", "8d", 0.2503, 0, 0.8415], ["Cu", "8c", 0, 0.2355, 0.0961], ["Cu", "8c", 0, 0.249, 0.4186], ["Cu", "8c", 0, 0.2483, 0.7637], ["O", "4a", 0, 0, 0.1084], ["O", "4a", 0, 0, 0.2699], ["O", "4a", 0, 0, 0.4091], ["O", "4a", 0, 0, 0.7769], ["O", "4a", 0, 0, 0.9108], ["O", "8b", 0.25, 0.25, 0.2735], ["O", "8b", 0.25, 0.25, 0.4085], ["O", "8c", 0, 0.2064, 0.6705], ["O", "8c", 0, 0.2359, 0.5188]], "relaxed_in": "r²SCAN+U (U = 3 eV on Cu)", "starting_structure": "a calculated one from the Materials Project"}, "ground_state": {"method": "r²SCAN+U", "program": "dft", "energy_above_hull_meV_per_atom": 27, "magnetic_order": "antiferromagnetic", "kind_of_order_is_decided_in_this_method": false}, "notes_on_the_results": {"notes": ["The anisotropy is not settled, since the spins' response to spin–orbit coupling could not be solved in second variation. Self-consistent runs, which don't need that response, weren't made.", "The remaining notes are on the crystal's structure and ground state.", "The magnetic order is undecided, since the states that were compared may fill their orbitals differently."]}, "run_times": {"this_calculation": ["r²SCAN single point with force-theorem magnetic anisotropy, stopped by an error (25 atoms, 25 k-points, spin-polarised): 96 s on 16 vCPUs (Intel Xeon).", "r²SCAN single point (25 atoms, 25 k-points, spin-polarised): 1.9 min on 4 vCPUs (AMD EPYC).", "r²SCAN single point (25 atoms, 75 k-points, spin-polarised): 95 s on 16 vCPUs (AMD EPYC).", "pymatgen, Ewald sums of magnetic dipoles: 1 s on 4 vCPUs (AMD EPYC).", "Together these used 59 vCPU-minutes."]}}